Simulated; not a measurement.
{"formula": "Tl5CmS4", "space_group": "C2/m", "property": "refractive index and optical absorption", "method": {"name": "r²SCAN+rVV10 by independent particles, moved to HSE06's gap, without excitons, local fields, phonons or spin–orbit coupling", "program": "dft", "known_error": "We have no test on magnets, and in our tests on 54 other crystals with direct gaps over 1.2 eV, it missed the refractive index measured below the gap by 3% on average."}, "notes": ["Spin–orbit coupling, which is left out, narrows the band gap by an estimated 0.11 eV, and may move the onsets by as much.", "The onsets share the error of HSE06's gap. We have no test on such magnets, and in our tests on four magnetic dioxides of actinides HSE06 missed the measured gap by 0.3 eV on average.", "The remaining notes are on the crystal's structure and ground state.", "Nearly all the compounds of Cm from which the hull is built are copies of like elements' compounds, so a missing competing phase is likelier than usual.", "Without spin–orbit coupling, a narrow gap in r²SCAN+rVV10 of a compound of Sb, Te, Hg or Tl can be too wide as well as too narrow.", "With spin–orbit coupling a gap in r²SCAN+rVV10 is usually too narrow, so it needn't be nearer the real one than the gap without.", "r²SCAN+rVV10 can choose the wrong magnetic order, or give one to a crystal that really has none."], "values": {"refractive_index_at_long_wavelengths": 3.04, "electronic_permittivity": 9.23, "refractive_index_at_589_nm": 3.97, "refractive_index_at_589_nm_by_polarisation": {"at 23° from a": 3.66, "along b": 4.06, "at 45° from c": 4.19}, "birefringence_at_long_wavelengths": 0.111, "birefringence_at_589_nm": 0.524, "abbe_number": null, "onset_of_direct_absorption_at_1_per_μm_eV": 1.89, "onset_above_band_gap_eV": 0.97, "onset_of_direct_absorption_at_10_per_μm_eV": 2.13, "direct_absorption_at_589_nm_per_μm": 8.4, "efficiency_of_an_ideal_solar_cell_0.5_μm_thick_by_direct_absorption_percent": 10.0}, "structure": {"cell": {"a": 18.046, "b": 4.113, "c": 8.326, "beta": 111.96}, "sites": [["Tl", "2a", 0, 0, 0], ["Tl", "4i", 0.3029, 0, 0.1913], ["Tl", "4i", 0.346, 0, 0.7086], ["Cm", "2c", 0, 0, 0.5], ["S", "4i", 0.1607, 0, 0.5368], ["S", "4i", 0.4669, 0, 0.2544]], "relaxed_in": "r²SCAN+rVV10", "starting_structure": "a guess, made by putting other elements into another crystal's structure, with its cell estimated from like compounds, by learned potentials and a fit to DFT's volumes"}, "ground_state": {"method": "r²SCAN+rVV10", "program": "dft", "energy_above_hull_meV_per_atom": 17, "magnetic_order": "antiferromagnetic"}, "notes_on_the_results": {"notes": ["Every transition is moved up by 0.21 eV, which makes the least direct gap 1.02 eV, as in HSE06. The band gap in HSE06 is 0.92 eV, and without phonons nothing is absorbed between the two.", "The transition across r²SCAN+rVV10's least direct gap is forbidden or nearly so: its Kane energy 2|p|²/m is under 0.01 eV. The first transition at that point whose mean Kane energy is 1 eV or more lies 1.52 eV higher.", "Direct absorption that is under 1 per μm, but can still matter in a thick piece, begins at the least direct gap of 1.02 eV.", "The polarisations' onsets lie close together: their spread, from where one reaches 1 per μm to where all do, is 0.05 eV.", "Up to 8 eV, the mean ε₂, smoothed by 0.1 eV, has a peak of 13 at 3.9 eV.", "Light of 589 nm lies above the direct gap, so the index there is the real part of a complex one, which we haven't tested and which can change fast with the wavelength. The mean index doesn't rise from 656 nm to 486, where it is 3.70 and 3.68, so it has no Abbe number.", "Sunlight (AM1.5G) offers 52.1 mA/cm² above the band gap of 0.92 eV, of which a film 500 nm thick on a mirror, with no reflection at its front, absorbs 18.0 by direct transitions. With only the radiative loss of a perfect absorber with that gap, a film's efficiency would be 10.0%.", "In a magnet one shift for all transitions is crude, and those within an ion's own shell, which colour many such crystals, are missing. If p, d or f levels of Tl and Cm form a band edge, spin–orbit coupling mixes them, which can brighten a weak or forbidden transition, though not one that parity forbids. r²SCAN+rVV10 misplaces the f levels of Cm, so the transitions from or to them are unreliable."]}, "run_times": {"this_property": ["HSE06 single point with band energies (20 atoms, 18 k-points, bands at 5 k-points, spin-polarised): 8.4 min on 32 vCPUs (Intel Xeon).", "PBEsol+U single point (20 atoms, 6 k-points, spin-polarised): 32 s on 4 vCPUs (Intel Xeon).", "HSE06 single point (20 atoms, 18 k-points, spin-polarised): 4.2 min on 32 vCPUs (Intel Xeon).", "r²SCAN+rVV10 single point with independent-particle optics, 2 runs (20 atoms, 80 k-points, spin-polarised): 68 s (1 k-point for the optics, 56 empty bands) and 51 min (126 empty bands, k·p interpolation between the k-points) on 16 vCPUs (Intel Xeon).", "Together these used 21 vCPU-hours."]}}